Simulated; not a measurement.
{"material": "amorphous B₂Ba₂O₅ on GaN", "family": "amorphous insulators on GaN and silicon carbide", "design": {"channel": "GaN", "host": "Ba", "guest": "B", "share": 0.5, "nitrogen": 0}, "what": "one cell of amorphous B₂Ba₂O₅", "formula": "Ba24B24O60", "method": "Quenched from the melt with the learned potential PET-MAD, which also gave the vibrations, and relaxed with its cell in r²SCAN (our DFT code). The gap with vibrations is from one snapshot, so its difference from the gap at rest is noisy. A gap is at Γ. It passes over one filled level for every 20 anions, and up to as many empty ones that are spread over fewer than ten atoms. The optical permittivity is from r²SCAN in VASP.", "check_against_measurements": {"summary": "Barriers for holes were compared with 18 photoemission values from three groups, mostly of simple oxides on GaN. A change of insulator within one group's values was 0.63 eV off, against 1.03 eV for predicting no change, but among the metal oxides alone it was hardly better than predicting no change. Barriers for electrons failed the same check (1.6 eV off, no better than no change), and oxynitrides, the interface's own dipole and the other properties are unchecked.", "properties": {"barrier for holes": {"bar": "missed, with an error in a change of 0.63 eV, where 0.5 was allowed and predicting no change gives 1.03", "least_change_taken_as_resolved": "0.65 eV"}}, "failed": {"barrier for electrons": "an error in a change of 1.63 eV, against a bar of 0.50 and 1.60 for predicting no change"}}, "known_limit": "Against 12 measured cases on GaN and SiC, ten of this method's conduction edges were within about 0.8 eV, as often high as low. MgO's was about 3 eV too low, and that of an oxide of Al and Ti 1.5 eV too high. So a change in the barrier for electrons between insulators was no better than predicting none.", "caveats": ["By our own rule, a cell is partly crystallised if its cations' strongest Bragg peak is over half a perfect crystal's. Glassy ones have 0.15 to 0.4 of it, and some lie between.", "The hybrid's gaps of these glasses can miss those of real films by about 2 eV either way. Silica's is 9.9 eV against a measured 8.9 (Afanas'ev and Stesmans, 2000), and MgO's barriers on GaN are 2.3 eV for holes and 0.1 for electrons, against a measured 1.2 and 2.8 (Supardan and colleagues, 2019)."], "quench_ps": 13.8, "partly_crystallised": false, "density_g_cm3": 3.991, "optical_permittivity_zz": 2.7, "gap_ev": {"r2scan": 3.469, "hse06": 4.431, "dielectric_dependent_pbe0": 6.194, "dielectric_dependent_pbe0_with_vibrations": 5.814}, "cations": {"B": {"anions_around": 2.667, "median_bond_angstrom": 1.365}, "Ba": {"anions_around": 6.583, "median_bond_angstrom": 2.739}}, "largest_force_left_ev_angstrom": 0.188, "structure_from_learned_potential": {"lattice_angstrom": [[12.703, 0.0, 0.0], [0.0, 12.703, 0.0], [0.0, 0.0, 12.703]], "sites_fractional": [["O", 0.4543, 0.2056, 0.2203], ["O", 0.3752, 0.9023, 0.9895], ["B", 0.7401, 0.4093, 0.9997], ["O", 0.7915, 0.917, 0.5629], ["O", 0.9888, 0.5184, 0.3561], ["Ba", 0.4847, 0.6491, 0.244], ["O", 0.4912, 0.7631, 0.7188], ["Ba", 0.4288, 0.8406, 0.5149], ["O", 0.1095, 0.8472, 0.3835], ["B", 0.9674, 0.745, 0.9755], ["O", 0.2389, 0.979, 0.886], ["Ba", 0.2074, 0.7854, 0.9442], ["O", 0.59, 0.7217, 0.5622], ["Ba", 0.0072, 0.9209, 0.2115], ["O", 0.1234, 0.3567, 0.7145], ["Ba", 0.7298, 0.1048, 0.4398], ["O", 0.5942, 0.6047, 0.7082], ["Ba", 0.7712, 0.6379, 0.137], ["Ba", 0.4503, 0.2413, 0.9008], ["O", 0.6837, 0.9065, 0.3435], ["O", 0.6037, 0.9333, 0.1773], ["O", 0.5661, 0.5147, 0.1021], ["Ba", 0.7931, 0.6286, 0.7707], ["B", 0.9728, 0.0714, 0.5704], ["Ba", 0.0452, 0.5255, 0.6091], ["B", 0.7668, 0.8947, 0.6556], ["O", 0.663, 0.8932, 0.0026], ["Ba", 0.8481, 0.934, 0.9258], ["Ba", 0.3916, 0.9859, 0.1875], ["O", 0.2292, 0.85, 0.239], ["B", 0.4799, 0.4985, 0.0425], ["B", 0.9756, 0.1849, 0.91], ["Ba", 0.5301, 0.9072, 0.8563], ["B", 0.3463, 0.4082, 0.2993], ["B", 0.9602, 0.5175, 0.2508], ["O", 0.2677, 0.4674, 0.2459], ["O", 0.276, 0.1469, 0.2315], ["O", 0.3206, 0.3035, 0.317], ["O", 0.666, 0.5662, 0.3512], ["B", 0.4893, 0.0744, 0.6466], ["O", 0.6472, 0.3492, 0.5731], ["O", 0.7443, 0.8716, 0.7503], ["Ba", 0.8669, 0.2167, 0.1759], ["B", 0.0399, 0.6387, 0.83], ["O", 0.2698, 0.5881, 0.9299], ["O", 0.7088, 0.3257, 0.0426], ["O", 0.2397, 0.2636, 0.8442], ["B", 0.2933, 0.5395, 0.0192], ["B", 0.6282, 0.8572, 0.0967], ["O", 0.8847, 0.4478, 0.2118], ["B", 0.1815, 0.3153, 0.7817], ["O", 0.0083, 0.8349, 0.0174], ["O", 0.352, 0.6616, 0.4346], ["B", 0.3551, 0.2158, 0.2538], ["O", 0.6122, 0.7555, 0.1226], ["O", 0.09, 0.7044, 0.7636], ["O", 0.5044, 0.8565, 0.3196], ["O", 0.7784, 0.1081, 0.0194], ["Ba", 0.1687, 0.177, 0.0594], ["B", 0.3211, 0.9916, 0.9553], ["O", 0.0406, 0.667, 0.9418], ["Ba", 0.065, 0.8046, 0.5821], ["O", 0.219, 0.4703, 0.0644], ["O", 0.3871, 0.5584, 0.0741], ["Ba", 0.1563, 0.6473, 0.3111], ["O", 0.0008, 0.5916, 0.1813], ["B", 0.2909, 0.6221, 0.5177], ["B", 0.6923, 0.1145, 0.9708], ["O", 0.9868, 0.5496, 0.8075], ["Ba", 0.5937, 0.3485, 0.2243], ["Ba", 0.0048, 0.4722, 0.0132], ["O", 0.1824, 0.639, 0.5156], ["O", 0.782, 0.4902, 0.9593], ["B", 0.581, 0.343, 0.6467], ["O", 0.7456, 0.2633, 0.3288], ["B", 0.5606, 0.6988, 0.665], ["B", 0.2054, 0.4242, 0.1646], ["O", 0.4658, 0.4327, 0.9596], ["B", 0.2334, 0.9919, 0.4952], ["O", 0.8261, 0.8198, 0.2576], ["B", 0.5944, 0.8941, 0.2811], ["O", 0.864, 0.7298, 0.9547], ["O", 0.0394, 0.1152, 0.1938], ["O", 0.1337, 0.3496, 0.1744], ["O", 0.8857, 0.6439, 0.5918], ["Ba", 0.1235, 0.2056, 0.3508], ["O", 0.0093, 0.0057, 0.6356], ["O", 0.3383, 0.5684, 0.5982], ["Ba", 0.8051, 0.4315, 0.4085], ["O", 0.349, 0.0879, 0.9953], ["O", 0.9359, 0.1375, 0.5065], ["O", 0.2676, 0.9513, 0.3941], ["O", 0.5091, 0.344, 0.7154], ["Ba", 0.7627, 0.7225, 0.4501], ["O", 0.2002, 0.0916, 0.5041], ["O", 0.8294, 0.0091, 0.2821], ["B", 0.7844, 0.9133, 0.2875], ["O", 0.6125, 0.1146, 0.9121], ["O", 0.4371, 0.4522, 0.3253], ["B", 0.2018, 0.8801, 0.3381], ["O", 0.5455, 0.0566, 0.5673], ["O", 0.4335, 0.0829, 0.7289], ["O", 0.2437, 0.9245, 0.5793], ["Ba", 0.4124, 0.5515, 0.7851], ["O", 0.9866, 0.1, 0.8609], ["Ba", 0.5201, 0.5288, 0.4987], ["Ba", 0.1965, 0.0734, 0.7166], ["O", 0.976, 0.2666, 0.9669]]}, "structure_after_r2scan": {"lattice_angstrom": [[12.561, -0.446, 0.571], [-0.446, 12.68, 0.653], [0.571, 0.653, 11.87]], "sites_fractional": [["O", 0.4369, 0.2401, 0.1523], ["O", 0.3708, 0.965, 0.9267], ["B", 0.7329, 0.3975, 0.0218], ["O", 0.7999, 0.8563, 0.5247], ["O", 0.9696, 0.4666, 0.4145], ["Ba", 0.5003, 0.6401, 0.2997], ["O", 0.5052, 0.7665, 0.6735], ["Ba", 0.4013, 0.8425, 0.5038], ["O", 0.1015, 0.8317, 0.379], ["B", 0.9698, 0.7448, 0.9739], ["O", 0.2036, 0.0339, 0.8884], ["Ba", 0.2076, 0.8274, 0.9809], ["O", 0.5626, 0.6954, 0.4979], ["Ba", 0.9903, 0.9223, 0.2179], ["O", 0.1762, 0.3136, 0.7292], ["Ba", 0.6783, 0.023, 0.4431], ["O", 0.5961, 0.6067, 0.675], ["Ba", 0.7775, 0.6301, 0.1409], ["Ba", 0.4934, 0.2923, 0.9316], ["O", 0.6444, 0.8421, 0.3088], ["O", 0.5679, 0.9112, 0.1416], ["O", 0.5991, 0.5081, 0.1328], ["Ba", 0.7512, 0.6167, 0.8074], ["B", 0.9248, 0.0439, 0.588], ["Ba", 0.02, 0.4843, 0.6473], ["B", 0.7766, 0.8463, 0.6301], ["O", 0.6642, 0.8858, 0.9667], ["Ba", 0.8611, 0.9341, 0.8876], ["Ba", 0.3877, 0.0204, 0.1513], ["O", 0.2157, 0.8668, 0.2052], ["B", 0.5254, 0.525, 0.0568], ["B", 0.9534, 0.2128, 0.8782], ["Ba", 0.5352, 0.911, 0.8176], ["B", 0.3341, 0.4003, 0.3234], ["B", 0.9516, 0.4592, 0.3016], ["O", 0.2533, 0.4605, 0.2802], ["O", 0.2563, 0.1666, 0.1966], ["O", 0.3273, 0.2938, 0.3075], ["O", 0.667, 0.4622, 0.4235], ["B", 0.4433, 0.1092, 0.6181], ["O", 0.8102, 0.3867, 0.7053], ["O", 0.7468, 0.8418, 0.735], ["Ba", 0.8296, 0.18, 0.171], ["B", 0.1008, 0.6496, 0.8539], ["O", 0.3547, 0.69, 0.9875], ["O", 0.6793, 0.3102, 0.0527], ["O", 0.3519, 0.3895, 0.7849], ["B", 0.342, 0.6059, 0.0646], ["B", 0.6212, 0.8399, 0.0699], ["O", 0.9256, 0.3605, 0.2657], ["B", 0.2644, 0.3518, 0.7552], ["O", 0.9933, 0.8366, 0.02], ["O", 0.3182, 0.6808, 0.4114], ["B", 0.3398, 0.2338, 0.2121], ["O", 0.6184, 0.7383, 0.1115], ["O", 0.1531, 0.736, 0.7927], ["O", 0.5107, 0.9635, 0.3218], ["O", 0.7761, 0.0991, 0.9794], ["Ba", 0.1541, 0.1967, 0.0175], ["B", 0.3086, 0.0504, 0.9144], ["O", 0.0491, 0.6706, 0.9658], ["Ba", 0.0579, 0.7838, 0.6055], ["O", 0.2372, 0.5605, 0.1054], ["O", 0.4236, 0.5528, 0.1103], ["Ba", 0.1326, 0.6385, 0.3193], ["O", 0.9604, 0.5503, 0.2249], ["B", 0.2732, 0.6239, 0.5145], ["B", 0.6854, 0.103, 0.9424], ["O", 0.0949, 0.5474, 0.8324], ["Ba", 0.5728, 0.3339, 0.277], ["Ba", 0.013, 0.4638, 0.0374], ["O", 0.1614, 0.615, 0.5321], ["O", 0.8008, 0.4752, 0.9885], ["B", 0.7114, 0.3604, 0.7171], ["O", 0.7029, 0.2016, 0.3511], ["B", 0.5566, 0.6923, 0.6134], ["B", 0.2247, 0.4589, 0.1687], ["O", 0.5322, 0.5091, 0.9463], ["B", 0.208, 0.9941, 0.4698], ["O", 0.8174, 0.7782, 0.2771], ["B", 0.574, 0.9081, 0.2572], ["O", 0.8731, 0.7217, 0.9373], ["O", 0.0157, 0.1227, 0.1766], ["O", 0.1773, 0.3768, 0.1285], ["O", 0.8947, 0.6382, 0.6398], ["Ba", 0.0966, 0.2269, 0.3229], ["O", 0.9642, 0.9778, 0.6564], ["O", 0.3362, 0.5864, 0.5945], ["Ba", 0.7997, 0.322, 0.4655], ["O", 0.3436, 0.1464, 0.9453], ["O", 0.8818, 0.111, 0.5247], ["O", 0.2543, 0.9559, 0.3667], ["O", 0.6124, 0.3359, 0.7214], ["Ba", 0.7739, 0.6363, 0.4728], ["O", 0.1466, 0.0768, 0.4649], ["O", 0.7924, 0.9669, 0.2571], ["B", 0.7564, 0.8621, 0.2777], ["O", 0.599, 0.1125, 0.8983], ["O", 0.4115, 0.4431, 0.3764], ["B", 0.1912, 0.8815, 0.3164], ["O", 0.5078, 0.0369, 0.6098], ["O", 0.3791, 0.1795, 0.6275], ["O", 0.2324, 0.9421, 0.5696], ["Ba", 0.3838, 0.604, 0.7991], ["O", 0.9701, 0.1428, 0.8128], ["Ba", 0.4976, 0.4562, 0.5672], ["Ba", 0.1646, 0.1007, 0.6841], ["O", 0.9527, 0.2813, 0.9479]]}, "run_times": ["r²SCAN and HSE06 on the channel's crystal in our DFT code (4 atoms): 11 s on 16 vCPUs (Intel Xeon).", "melt, quench and vibrations of the glass with PET-MAD, 6 runs (108 atoms): 2,261 to 2,433 s each on 4 vCPUs (AMD EPYC).", "r²SCAN relaxation of the glass in our DFT code, 6 runs (108 atoms): 517 to 604 s each on 16 vCPUs (AMD EPYC).", "levels of the glass in our DFT code, once with HSE06 and twice with dielectric-dependent PBE0, 6 runs (108 atoms): 249 to 600 s each on 16 vCPUs (AMD EPYC, Intel Xeon).", "melt and quench of the insulator on the channel with PET-MAD, 10 runs (294 atoms): 1,033 to 1,606 s each on 16 vCPUs (AMD EPYC).", "r²SCAN relaxation of the stack in our DFT code, 10 runs (384 atoms): 572 to 1,933 s each on 16 vCPUs (AMD EPYC, Intel Xeon)."]}